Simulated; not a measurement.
{"series": "Permittivity and gap: Ruddlesden–Popper Sr₃Ti₂O₇ with n times 1 Zr for Ti, in the lowest arrangement found, stress-free", "what_changes": "the share", "about": "These values are gathered from the members' own records, and the series may have further members that aren't given here. A pair of members is compared in the methods that have both. The methods disagree on it if two put it in opposite orders, each by more than any stated margin, and it's otherwise too close to tell if one is within that margin. Signs are counted likewise. A percentage is null where the mean size is within the margin. Agreement between methods doesn't show that they're right.", "quantities": [{"quantity": "1000 over the mean static permittivity", "methods_and_checks": [{"for": ["n = 0"], "about": "DFT in VASP at 0 K, in small ordered cells, from structures that the learned potential PET-MAD proposed. Each functional has its own relaxations. A ferroelectric cell's permittivity is that of one frozen domain. So a dopant or strain that makes it more polar can lower it here, and yet raise it at room temperature, by bringing the Curie point nearer. No such permittivity has a check against measurements. Of the checks against measurements that bear on such cells, r²SCAN+rVV10 passed 2 and missed 2, as the members' records say."}, {"for": ["n = 1 in 2 formula units, Sr₆Ti₃ZrO₁₄", "n = 2 in 2 formula units, Sr₆Ti₂Zr₂O₁₄"], "about": "DFT in VASP at 0 K, in small ordered cells, from structures that the learned potential PET-MAD proposed. Each functional has its own relaxations. A ferroelectric cell's permittivity is that of one frozen domain. So a dopant or strain that makes it more polar can lower it here, and yet raise it at room temperature, by bringing the Curie point nearer. No such permittivity has a check against measurements. Of the checks against measurements that bear on such cells, r²SCAN+rVV10 passed 2 and missed 3, as the members' records say. It missed the check of changes with doping and alloying. A doped cell is one arrangement in one shape of cell, either of which can decide the sign of a change."}], "members": [{"member": "n = 0", "r²SCAN+rVV10": 9.9, "PBEsol": 7.2, "LDA": 11.2}, {"member": "n = 1 in 2 formula units, Sr₆Ti₃ZrO₁₄", "note": "By formal charges, its ions' shifts give a polarisation in µC/cm² of 1.4 in r²SCAN+rVV10, 1.7 in PBEsol and 1.7 in the LDA. In PBEsol a direction is too flat to resolve, so the value may be as low as 0. Its own record lists a doubt.", "r²SCAN+rVV10": 7.2, "PBEsol": 3.2, "LDA": 10.2}, {"member": "n = 2 in 2 formula units, Sr₆Ti₂Zr₂O₁₄", "note": "By formal charges, its ions' shifts give a polarisation in µC/cm² of 0 in r²SCAN+rVV10, 0.8 in PBEsol and 1.2 in the LDA. Its own record lists a doubt.", "r²SCAN+rVV10": 21.9, "PBEsol": 17.3, "LDA": 20.8}], "agreement": {"margin": 0.4, "all methods": {"on_each_member's_sign": {"agree": 3, "disagree": 0}, "on_each_pair's_order": {"agree": 3, "disagree": 0}}, "PBEsol against r²SCAN+rVV10": {"on_each_member's_sign": {"agree": 3, "disagree": 0}, "on_each_pair's_order": {"agree": 3, "disagree": 0}, "mean_difference": -3.77, "mean_absolute_difference_as_percent_of_the_mean_size": 29.0, "mean_absolute_difference_in_changes_between_members_as_percent_of_their_mean_size": 12.9}, "LDA against r²SCAN+rVV10": {"on_each_member's_sign": {"agree": 3, "disagree": 0}, "on_each_pair's_order": {"agree": 3, "disagree": 0}, "mean_difference": 1.07, "mean_absolute_difference_as_percent_of_the_mean_size": 13.8, "mean_absolute_difference_in_changes_between_members_as_percent_of_their_mean_size": 27.9}}}, {"quantity": "the permittivity between fields of ±1 MV/cm along the most polarisable axis", "methods_and_checks": [{"for": ["n = 0"], "about": "DFT in VASP at 0 K, in small ordered cells, from structures that the learned potential PET-MAD proposed. Each functional has its own relaxations. Of the checks against measurements that bear on such cells, r²SCAN+rVV10 passed none and missed 1, as the members' records say."}, {"for": ["n = 1 in 2 formula units, Sr₆Ti₃ZrO₁₄", "n = 2 in 2 formula units, Sr₆Ti₂Zr₂O₁₄"], "about": "DFT in VASP at 0 K, in small ordered cells, from structures that the learned potential PET-MAD proposed. Each functional has its own relaxations. Of the checks against measurements that bear on such cells, r²SCAN+rVV10 passed none and missed 1, as the members' records say. A doped cell is one arrangement in one shape of cell, either of which can decide the sign of a change."}], "members": [{"member": "n = 0", "r²SCAN+rVV10": 113.0, "PBEsol": 136.0, "LDA": 106.0}, {"member": "n = 1 in 2 formula units, Sr₆Ti₃ZrO₁₄", "note": "Its own record lists a doubt.", "r²SCAN+rVV10": 106.0, "PBEsol": 126.0, "LDA": 99.8}, {"member": "n = 2 in 2 formula units, Sr₆Ti₂Zr₂O₁₄", "note": "Its own record lists a doubt.", "r²SCAN+rVV10": 55.7, "PBEsol": 75.3, "LDA": 61.5}], "agreement": {"margin": 3.2, "all methods": {"on_each_member's_sign": {"agree": 3, "disagree": 0}, "on_each_pair's_order": {"agree": 3, "disagree": 0}}, "PBEsol against r²SCAN+rVV10": {"on_each_member's_sign": {"agree": 3, "disagree": 0}, "on_each_pair's_order": {"agree": 3, "disagree": 0}, "mean_difference": 20.9, "mean_absolute_difference_as_percent_of_the_mean_size": 22.8, "mean_absolute_difference_in_changes_between_members_as_percent_of_their_mean_size": 5.9}, "LDA against r²SCAN+rVV10": {"on_each_member's_sign": {"agree": 3, "disagree": 0}, "on_each_pair's_order": {"agree": 3, "disagree": 0}, "mean_difference": -2.47, "mean_absolute_difference_as_percent_of_the_mean_size": 6.9, "mean_absolute_difference_in_changes_between_members_as_percent_of_their_mean_size": 22.3}}}, {"quantity": "the gap, in eV", "methods_and_checks": [{"for": ["n = 0"], "about": "DFT in VASP at 0 K, in small ordered cells, from structures that the learned potential PET-MAD proposed. Each functional has its own relaxations, but for the hybrids and any G₀W₀, which are on the r²SCAN+rVV10 structures. Of the checks against measurements that bear on such cells, HSE06 passed 1 and missed none, as the members' records say."}, {"for": ["n = 1 in 2 formula units, Sr₆Ti₃ZrO₁₄", "n = 2 in 2 formula units, Sr₆Ti₂Zr₂O₁₄"], "about": "DFT in VASP at 0 K, in small ordered cells, from structures that the learned potential PET-MAD proposed. Each functional has its own relaxations, but for the hybrids and any G₀W₀, which are on the r²SCAN+rVV10 structures. Of the checks against measurements that bear on such cells, HSE06 passed 1 and missed none, as the members' records say. A doped cell is one arrangement in one shape of cell, either of which can decide the sign of a change."}], "members": [{"member": "n = 0", "r²SCAN+rVV10": 2.35, "PBEsol": 1.92, "LDA": 1.91, "HSE06": 3.47, "dielectric-dependent hybrid": 3.61}, {"member": "n = 1 in 2 formula units, Sr₆Ti₃ZrO₁₄", "note": "Its own record lists a doubt.", "r²SCAN+rVV10": 2.42, "PBEsol": 2.0, "LDA": 2.01, "HSE06": 3.54, "dielectric-dependent hybrid": 3.77}, {"member": "n = 2 in 2 formula units, Sr₆Ti₂Zr₂O₁₄", "note": "Its own record lists a doubt.", "r²SCAN+rVV10": 3.09, "PBEsol": 2.64, "LDA": 2.67, "HSE06": 4.22, "dielectric-dependent hybrid": 4.56}], "agreement": {"margin": 0.02, "all methods": {"on_each_member's_sign": {"agree": 3, "disagree": 0}, "on_each_pair's_order": {"agree": 3, "disagree": 0}}, "PBEsol against r²SCAN+rVV10": {"on_each_member's_sign": {"agree": 3, "disagree": 0}, "on_each_pair's_order": {"agree": 3, "disagree": 0}, "mean_difference": -0.433, "mean_absolute_difference_as_percent_of_the_mean_size": 16.5, "mean_absolute_difference_in_changes_between_members_as_percent_of_their_mean_size": 4.1}, "LDA against r²SCAN+rVV10": {"on_each_member's_sign": {"agree": 3, "disagree": 0}, "on_each_pair's_order": {"agree": 3, "disagree": 0}, "mean_difference": -0.423, "mean_absolute_difference_as_percent_of_the_mean_size": 16.2, "mean_absolute_difference_in_changes_between_members_as_percent_of_their_mean_size": 4.1}, "HSE06 against r²SCAN+rVV10": {"on_each_member's_sign": {"agree": 3, "disagree": 0}, "on_each_pair's_order": {"agree": 3, "disagree": 0}, "mean_difference": 1.12, "mean_absolute_difference_as_percent_of_the_mean_size": 42.9, "mean_absolute_difference_in_changes_between_members_as_percent_of_their_mean_size": 1.4}, "dielectric-dependent hybrid against r²SCAN+rVV10": {"on_each_member's_sign": {"agree": 3, "disagree": 0}, "on_each_pair's_order": {"agree": 3, "disagree": 0}, "mean_difference": 1.36, "mean_absolute_difference_as_percent_of_the_mean_size": 51.9, "mean_absolute_difference_in_changes_between_members_as_percent_of_their_mean_size": 28.4}}}]}